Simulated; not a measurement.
{"formula": "Ag2CuGeTe4", "space_group": "I-4", "property": "plasma frequency and Fermi velocity", "method": {"name": "r²SCAN+rVV10", "program": "The DFT code and BoltzTraP2 26.3.1", "known_error": "In our tests on 28 metals, its plasma frequencies missed the measured ones by 13% in the median and were mostly too high, most of all in the magnets Fe and FeSn, at 1.7 and 2.6 times the measured."}, "notes": ["BoltzTraP2 interpolated the bands from 146 irreducible k-points. The sums over the Fermi surface are at 300 K, without spin–orbit coupling. The plasma frequency is Drude's, unscreened. All electrons are taken to have one mean free path λ, which isn't calculated. Correlations that make electrons heavier are left out."], "values": {"plasma_frequency_eV": 2.75, "rms_fermi_velocity_1e5_m_per_s": 3.75, "resistivity_times_mean_free_path_1e-16_ohm_m2": 27.0, "lowest_plasma_frequency_eV": 2.75, "highest_plasma_frequency_eV": 2.76, "resistivity_times_mean_free_path_along_best_axis_1e-16_ohm_m2": 26.7, "resistivity_times_mean_free_path_along_worst_axis_1e-16_ohm_m2": 27.6}, "structure": {"cell": {"a": 6.226, "c": 11.894}, "sites": [["Ag", "2a", 0, 0, 0], ["Ag", "2c", 0, 0.5, 0.25], ["Cu", "2b", 0, 0, 0.5], ["Ge", "2d", 0, 0.5, 0.75], ["Te", "8g", 0.2275, 0.2454, 0.6208]], "relaxed_in": "r²SCAN+rVV10", "starting_structure": "a calculated one from the Alexandria database"}, "ground_state": {"method": "r²SCAN+rVV10", "program": "dft", "energy_above_hull_meV_per_atom": 15, "magnetic_order": "none"}, "notes_on_the_results": {"notes": ["The plasma frequency is 2.75 eV in the ab plane and 2.76 along c, with a root mean square of 2.75. On their own k-mesh, these sums have 0.59 states per eV and atom at the Fermi level.", "The resistivity times λ is 26.7 × 10⁻¹⁶ Ω m² in the ab plane and 27.6 along c, with a harmonic mean of 27.0."]}, "run_times": {"this_property": ["r²SCAN+rVV10 single point with band energies, 3 runs (8 atoms, 200 k-points): from 13 s (bands at 67 k-points) to 34 s (bands at 320 k-points) on 16 vCPUs (AMD EPYC), summing to 65 s.", "BoltzTraP2, band interpolation and Boltzmann transport, 2 runs (8 atoms): 3 s (3 bands, 67 irreducible k-points) and 3 s (4 bands, 146 irreducible k-points) on 4 vCPUs (AMD EPYC).", "Together these used 18 vCPU-minutes."]}}